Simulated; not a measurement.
{"fragment": "cyclo[CH2CH2CH2CH2CHCH]", "formula": "C6H10", "face": "Mo(321)", "about": "Part of a network of reactions for the thermal atomic layer deposition of Mo on itself. The slab was cut from the crystal at rev-vdW-DF2's lattice (a = 3.149 Å), and is 8.2 Å thick, with its lowest 45% of atoms held. It has narrow (110) terraces, between close-packed steps. In rev-vdW-DF2's tests of this slab with Cl, CO and an adatom, a finer k-mesh than the energies' moved an energy of adsorption by up to 0.02 eV (0.9%), a wider cell (where the site was the same) by 0.010 eV (0.5%), and more held layers by 0.007 eV (0.4%), where the percentages are of those energies' mean size.", "method": "Plane-wave PAW DFT. rev-vdW-DF2 made the structures and vibrations, from starts that learned potentials proposed, and r²SCAN+rVV10, optB88-vdW and RPBE are single points on those structures. optB88-vdW is close kin to rev-vdW-DF2, so their agreement shows little, and RPBE has no dispersion, so it binds large fragments too weakly. A star marks what is adsorbed. Each fragment is alone in its cell on a clean face, where a film that grows is crowded and rough. Energies are electronic, with no zero-point energy unless they say so. The slab is Mo66, with its lowest 30 atoms held, in a cell of 1.11 nm² by 25 Å, with a dipole correction. Its k-mesh is 2×2 shifted for structures and 3×3 for energies, which are extrapolated from a Gaussian smearing of 0.2 eV. Each energy had a search for lower electronic states. rev-vdW-DF2's also tested for a magnet, and the other methods have spin only where it found one. Free molecules and solids were relaxed in rev-vdW-DF2 too, in cells and meshes of their own, and each method has one cutoff for them and the slab. Atoms count as bonded within 1.22 times the sum of their covalent radii plus 0.1 Å, and hollows of different stacking aren't told apart. Wavenumbers are with the slab held still, so by the reduced mass the stretch of a bond to one of its atoms is too low, by up to about half where that atom is much the lighter.", "search": "The learned potential PET-MAD relaxed 112 starts, which were made by docking it at random sites. It then tried 96 changes to the lowest. Another learned potential relaxed 144 more starts. DFT relaxed 5 of the proposed structures.", "known_errors": ["Against 9 binding energies of H, O and small molecules on Ru, Rh and Ir, derived from measurements, the mean absolute error was 0.33 eV (29% of the mean size) in rev-vdW-DF2, 0.49 (43%) in r²SCAN+rVV10, 0.33 (29%) in optB88-vdW and 0.29 (25%) in RPBE. In rev-vdW-DF2, all of them were too strong. RPBE's error is mostly that of NH₃ and two alkanes, which it binds too weakly or not at all. In rev-vdW-DF2, 7 differences between them of over 0.2 eV (0.61 on average) were 25% off, and 100% had the right sign. So rev-vdW-DF2 missed our pass mark (0.2 eV and 25%, with differences under 50% off and 85% right in sign). Trends between faces are barely tested. No measured case had a halogen, a precursor or a large ligand, or was on Mo or a compound.", "A random 75 early fragments were searched again, about three times as hard and from another seed. In rev-vdW-DF2 that found a state over 0.1 eV lower (3% of a mean formation energy) in 6 of them, by at most 0.8 eV. The larger ones among them had had about 50 to 65 starts on PET-MAD, where later ones have 112."], "adsorption_energy_eV": {"reaction": "cyclo[CH2CH2CH2CH2CHCH](g) → cyclo[CH2CH2CH2CH2CHCH]*", "rev-vdW-DF2": -1.91, "r²SCAN+rVV10": -2.2, "optB88-vdW": -1.82, "RPBE": -0.64, "range": "1.56 eV, 95% of their mean size (0.38 eV without RPBE)", "signs": "agree"}, "formation_energy_eV": {"reaction": "6 CH4(g) → cyclo[CH2CH2CH2CH2CHCH]* + 7 H2(g)", "rev-vdW-DF2": 3.31, "r²SCAN+rVV10": 3.71, "optB88-vdW": 3.4, "RPBE": 5.38, "range": "2.07 eV, 52% of their mean size (0.40 eV without RPBE)", "signs": "agree"}, "desorption": {"about": "Whole, by detailed balance with an ideal gas, assuming that every collision sticks with no barrier, on 15 sites a nm². It may react sooner. The adsorbate's atoms vibrate harmonically on a rigid slab, with imaginary modes and those under 50 cm⁻¹ raised to that, which understates the entropy of what is loosely bound.", "°C": [200, 300, 400], "rev-vdW-DF2_zero_point_change_on_adsorbing_eV": -0.08, "free_energy_of_adsorption_at_10_Pa_eV": {"rev-vdW-DF2": [-0.66, -0.38, -0.11], "r²SCAN+rVV10": [-0.95, -0.67, -0.4], "optB88-vdW": [-0.56, -0.29, -0.02], "RPBE": [0.61, 0.89, 1.16]}, "log10_rate_constant_per_s": {"rev-vdW-DF2": [-3.1, 0.5, 3.0], "r²SCAN+rVV10": [-6.1, -2.0, 0.9], "optB88-vdW": [-2.0, 1.4, 3.7], "RPBE": [10.5, 11.7, 12.5], "range": [16.6, 13.7, 11.6], "range_without_RPBE": [4.1, 3.4, 2.8]}}, "in_rev-vdW-DF2": {"bonded": "C to 2 Mo (×2); H to 1 Mo (×2); C to 1 Mo", "bonds_to_the_slab_Å": {"C1–Mo(s)": [2.17, 2.45], "C3–Mo(s)": [2.3, 2.45], "H4–Mo(s)": [2.14], "C14–Mo(s)": [2.62], "H16–Mo(s)": [2.16]}, "own_bonds_Å": {"C1–C3": 1.48, "C3–C5": 1.52, "C5–C8": 1.53, "C8–C11": 1.53, "C1–C14": 1.51, "C11–C14": 1.53, "C14–H16": 1.15}, "bader_charge_e": -0.65, "bader_charges_e": {"C1": -0.34, "C3": -0.29, "C5": 0.05, "C8": 0.04, "C11": 0.05, "C14": 0.0}, "work_function_eV": {"clean": 4.45, "with_it": 3.78}, "d_band_centre_of_the_bonded_atoms_when_clean_eV": -0.17, "largest_move_of_a_slab_atom_Å": 0.12, "wavenumbers_cm-1": "65 68 99 156 196 225 324 362 438 448 537 611 762 772 832 854 861 913 931 998 1000 1025 1063 1121 1128 1137 1181 1227 1241 1266 1278 1310 1318 1324 1394 1419 1432 1444 2433 2577 2592 2755 2870 2909 2923 2970 2973 2985", "poses_and_their_eV_above_it_on_the_structures_mesh": [["C to 2 Mo (×2); H to 1 Mo (×2); C to 1 Mo", 0.0], ["C to 1 Mo (×2); C to 2 Mo; H to 1 Mo", 0.12], ["C to 2 Mo; C to 3 Mo; H to 1 Mo; C to 1 Mo", 0.17], ["C to 3 Mo (×2); H to 1 Mo (×4); C to 1 Mo (×2)", 0.4]], "structure_Å": "C1 0.00 0.00 1.88; H2 0.77 -0.80 2.12; C3 -1.38 -0.44 1.61; H4 -1.41 -1.56 1.40; C5 -2.50 -0.07 2.59; H6 -2.51 -0.83 3.40; H7 -3.48 -0.14 2.09; C8 -2.31 1.30 3.22; H9 -3.06 1.46 4.01; H10 -2.51 2.08 2.45; C11 -0.89 1.50 3.75; H12 -0.68 0.76 4.54; H13 -0.78 2.50 4.19; C14 0.14 1.31 2.62; H15 1.17 1.47 2.95; H16 -0.03 2.20 1.90; Mo(s) 1.43 -0.76 0.04; Mo(s) -0.59 1.11 0.12; Mo(s) -1.55 -1.21 -0.71"}, "run_times": ["a search for a fragment's poses with the learned potential PET-MAD (82 atoms): 622 s on 16 vCPUs (Intel Xeon).", "relaxations with a learned potential, and not DFT (82 atoms): 23 s on one shared H100.", "rev-vdW-DF2 relaxation of a slab, 6 runs (66 to 82 atoms): 29 to 807 s each on 16 vCPUs (AMD EPYC, Intel Xeon).", "rev-vdW-DF2 single point on a slab, with a search for lower electronic states, 3 runs (66 to 82 atoms): 16 to 1,117 s each on 16 vCPUs (AMD EPYC, Intel Xeon).", "r²SCAN+rVV10 single point on a slab, with a search for lower electronic states, 2 runs (66 to 82 atoms): 117 to 234 s each on 16 vCPUs (AMD EPYC, Intel Xeon).", "optB88-vdW single point on a slab, with a search for lower electronic states, 2 runs (66 to 82 atoms): 36 to 124 s each on 16 vCPUs (AMD EPYC, Intel Xeon).", "RPBE single point on a slab, with a search for lower electronic states, 2 runs (66 to 82 atoms): 34 to 68 s each on 16 vCPUs (AMD EPYC, Intel Xeon).", "rev-vdW-DF2 force constants of an adsorbate by finite differences in the DFT code, 3 runs (82 atoms): 435 to 1,401 s each on 16 vCPUs (AMD EPYC, Intel Xeon)."]}